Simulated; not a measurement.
{"formula": "LaPdSbO6", "space_group": "P312", "property": "point defect", "of": {"defect": "Si on Sb's site"}, "method": {"name": "r²SCAN supercell at one k-point, searched from several starting structures in PBEsol, corrected for its size, and set against HSE06's band edges", "program": "VASP 6.6.1, with our DFT code for the band edges and the permittivity, and pydefect 0.10.1 for the correction", "known_error": "Twenty-four acceptors' levels were 0.26 eV from measured ones on average, and mostly too deep; formation energies were 0.5 eV off for Schottky and Frenkel pairs, nearly all in halides, and a like calculation of neutral oxygen vacancies was 0.8 eV off."}, "notes": ["Charges from +3 to −1 were calculated, in a supercell of 72 atoms whose images lie 10.5 Å apart. There, at one mean-value k-point, away from Γ, VASP relaxed 15 defect structures with PBEsol, and then, with r²SCAN, the best at each charge that the defect held. A relaxation stops, often at its first step in the second functional, once it is predicted to gain under 4 meV more in the first or 8 meV in the second, and that gain is counted. One that runs out of steps may have up to 50 meV left. The size correction (after Kumagai and Oba) uses a static permittivity of 12.9 to 15.3 by axis.", "Only the nearest neighbours are listed, so longer bonds may be left out. In such a compound of Pd, HSE06's gap may be too wide as well as too narrow, and the levels' depths err with it. The edges' error also passes into the formation energies of charged states, and of those with a shallow or localised carrier.", "The remaining notes are on the crystal's structure and ground state.", "In our tests on compounds of Rh, Ir, Pd, Pt or Au with oxygen or a halogen, the gap in r²SCAN was typically 30 to 50% narrower than HSE06's, which may itself be too wide."], "caution": "Some of these results are doubtful; see the notes after them.", "values": {"host_band_gap_eV": 3.55, "stable_charges": [0, -1], "further_charges_may_be_stable": true, "transition_levels": [{"charges": "0/-1", "above_valence_band_eV": 1.24, "below_conduction_band_eV": 2.31}], "formation_energy_with_fermi_level_at_valence_band_top_eV": {"0": 2.37, "-1": 3.61}, "formation_energy_with_fermi_level_in_mid_gap_eV": 1.84, "growth_for_these_energies": {"chemical_potentials_from_elements_at_0_K_eV": {"Si": -8.04, "Sb": -4.06}, "in_equilibrium_with": ["solid LaSbO₄ from the Materials Project", "solid PdO from the Materials Project", "solid La₂Si₂O₇ from the Materials Project"]}, "unpaired_electrons": {"0": 1, "-1": 0}, "capture_of_a_carrier": {"charge_before": 0, "captures": "electron", "zero_phonon_line_eV": 2.31, "relaxation_energy_eV": 0.42, "mean_phonon_energy_meV": 59, "huang_rhys_factor": 7.0, "classical_barrier_to_nonradiative_capture_eV": 2.14, "emission_peak_if_radiative_eV": 1.89, "emission_width_at_300_K_eV": 0.41}}, "structure": {"cell": {"a": 5.232, "c": 5.237}, "sites": [["La", "1a", 0, 0, 0], ["Pd", "1d", "1/3", "2/3", 0.5], ["Sb", "1f", "2/3", "1/3", 0.5], ["O", "6l", 0.3673, 0.0014, 0.7107]], "relaxed_in": "r²SCAN", "starting_structure": "a calculated one, made by putting other elements into a structure from the Materials Project or the Crystallography Open Database and relaxing it with the learned potential PET-OMat"}, "ground_state": {"method": "r²SCAN", "program": "our DFT code", "energy_above_hull_meV_per_atom": 0, "magnetic_order": "none"}, "notes_on_the_results": {"notes": ["Aligned by the mean electrostatic potential, HSE06's valence-band top lies 0.92 eV below r²SCAN's, and its conduction-band bottom 0.44 eV above r²SCAN's, whose gap is 2.19 eV with the supercell's settings. These values leave out spin–orbit coupling, which narrows the ground state's gap by 0.05 eV. Unless it is said below, a deep level stays put while those edges move, so its depth changes by that edge's shift.", "At a charge of −1, it has 6 O at 1.80 Å, where Sb had 6 O at 1.99 Å. At a charge of 0, with one unpaired electron, it has 6 O at 1.79 Å, where Sb had 6 O at 1.99 Å. At a charge of +2, with one unpaired electron and 79% of the atoms' spin on six O and one Pd, it has 6 O at 1.79 Å, where Sb had 6 O at 1.99 Å.", "By these energies the crystal can't form from O₂ at 1000 K and 1 bar (−1.10 eV for O), so the growth that needs the least of that gas is taken, whether or not it is the best.", "At a charge of 0 the defect can capture an electron from the conduction-band bottom, which frees 2.31 eV. The atoms then move, by 1.6 amu^½ Å in mass-weighted distance, and give 0.42 eV to phonons, so the emission peaks at 1.89 eV. Of that relaxation, 0.29 eV is the correction for the cell's size, mostly for the ions' polarisation beyond it. The motion and its forces are only those within the cell. By the forces that set off that motion, the phonons' mean energy is 59 meV, and so the Huang–Rhys factor is 7.0. That makes the band 0.37 eV wide at half its height in the cold, and 0.41 eV at 300 K. The two states' parabolas cross 2.1 eV up, which is the classical barrier to capture without light. Any error in HSE06's gap passes into these energies. Stiff modes rule the phonons' mean energy, so the Huang–Rhys factor is a lower bound. The electron is taken from its band's edge, though by this method it first traps itself in this crystal, by 0.79 eV, which would lower the zero-phonon line by as much. In our tests in GaN, this method's emission peaks were 0.15 to 0.9 eV too low.", "At a charge of +2, but for the move of the valence-band top to HSE06's, holes are bound hardly more deeply than in the perfect crystal, if at all, and may lie on the host. So that charge isn't counted. Whether a charge more positive than 0 is stable isn't known, since that turns on an energy that this method can't give.", "These numbers aren't settled, and are only for information. With the Fermi level at the valence-band top, the formation energy came out at 0.66 eV at a charge of +2 and 1.55 eV at +1. Counted from the valence-band top, the runs put the level (+2/0) at 0.85 eV."]}, "run_times": {"this_property": ["Our DFT code, r²SCAN single point (9 atoms, 81 k-points): 6 s on 4 vCPUs (AMD EPYC).", "Our DFT code, HSE06 single point with band energies (9 atoms, 81 k-points, bands at 7 k-points): 1.8 min on 16 vCPUs (AMD EPYC).", "Our DFT code, r²SCAN single point with band energies (9 atoms, 6×6×6 k-mesh, bands at 4 k-points): 10 s on 4 vCPUs (AMD EPYC).", "Our DFT code, r²SCAN DFPT Γ-point phonons, permittivity and Born charges with their ground state (9 atoms, 5×5×5 k-mesh, further k-points of its own for the field's response): 99 s on 4 vCPUs (Intel Xeon Platinum 8259CL).", "pydefect, finite-size charge corrections, 24 runs: 2 to 3 s each on 4 vCPUs, summing to 51 s.", "Its runs, timed or not, include those on the perfect crystal, and any on an element, but not those behind its hull of competing phases."]}}